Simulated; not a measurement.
{"formula": "Nb2Cr3Ga", "space_group": "R-3m", "property": "optical response and colour of a metal", "method": {"name": "r²SCAN", "program": "dft", "known_error": "In our tests on 21 metals, its reflectance near 633 nm missed the measured one by 4 percentage points in the median, but by 19 to 28 in copper, TiN and AuAl₂, and in an earlier test by 38 in VN."}, "notes": ["The spectrum is that of independent particles, without local fields or spin–orbit coupling. The free electrons' damping isn't calculated, but taken as 0.1 eV. The transitions between bands are smeared by 0.1 eV, and their lifetimes, which would smooth peaks and dips, are left out.", "A reflectance is a flat surface's at normal incidence, and the colour is that of its mirror reflection in daylight. They and ε are means over polarisations. The film is free-standing and has that mean ε, and the sunlight is AM1.5G. The sphere is far smaller than the wavelength, and a value for a range is a mean over photon energy.", "The lowest plasmon is taken as the first energy at which ε₁ rises through zero with an ε₂ under 2, or under 5 if that zero is sharp. The strongest peak of energy loss can lie far higher. Over 8 eV ε₁ often grazes zero, so the plasmon can be many eV wide, and another zero could have counted. Its energy hasn't been tested against measurement.", "The remaining notes are on the crystal's structure and ground state.", "r²SCAN puts the magnetic metals Cr, Fe and Co too low in energy beside many of their compounds, so one that has been made can seem unstable, most of all where that element is among its competing phases."], "structure": {"cell": {"a": 4.81, "c": 12.59}, "sites": [["Nb", "6c", 0, 0, 0.3777], ["Cr", "9d", 0.5, 0, 0.5], ["Ga", "3a", 0, 0, 0]], "relaxed_in": "r²SCAN", "starting_structure": "a calculated one from the Alexandria database"}, "values": {"unscreened_plasma_energy_of_free_electrons_eV": 4.24, "least_unscreened_plasma_energy_over_polarisations_eV": 4.12, "polarisation_of_plasmon_and_onset": "none, as they are those of the mean ε", "lowest_plasmon_eV": 20.69, "interband_onset_eV": null, "reflectance_percent": {"450 nm": 56, "550 nm": 62, "633 nm": 60, "650 nm": 60}, "permittivity_at_633_nm": {"ε1": 2.3, "ε2": 32}, "interband_ε2": {"0.5 eV": 77, "0.75 eV": 59, "1 eV": 55, "1.25 eV": 45, "1.5 eV": 38, "2 eV": 32, "3 eV": 22, "5 eV": 10}, "colour_CIELAB": {"L*": 83, "a*": -3, "b*": 4, "C*": 4}, "sunlight_absorbed_by_an_opaque_piece_percent": 37, "daylight_through_a_10_nm_film_percent": 13, "width_of_hyperbolic_range_eV": 0.0, "absorption_of_a_small_sphere_in_water_um2_per_um3": {"400 to 700 nm": 10, "700 to 1350 nm": 3.4}, "mean_interband_ε2_from_800_to_2500_nm": 53}, "ground_state": {"method": "r²SCAN", "program": "dft", "energy_above_hull_meV_per_atom": 149, "magnetic_order": "none"}, "notes_on_the_results": {"notes": ["The free electrons' plasma energy is 4.24 eV (4.3 across c and 4.1 along c). The mean ε₁ first rises through zero at 0.80 eV, but with an ε₂ of 60 that is too damped to count as a plasmon. The lowest zero that is sharp, or has little loss, is the plasmon at 20.69 eV.", "The mean ε₂ of the transitions between bands is already over 1 at 0.3 eV, the lowest energy that is looked at, so no onset is given. A clear window, in which it stays under 1 just above the plasmon, is looked for only where the plasmon lies under 5 eV.", "At 633 nm, depending on the polarisation, it reflects 61% across c and 58% along c, a contrast of 3 points.", "The absorption of a small sphere of it in water has no strong, clear peak between 0.5 and 5 eV, but rises to 49 μm² per μm³ by 5 eV. The sphere's plasmon needs ε₁ near −3.5 and a small ε₂.", "From 0.98 eV to 1.94 eV, ε₁ is negative for one polarisation and positive for another, and that is the widest of several such stretches. But to count as hyperbolic it has to be larger in size than ε₂ in both, and no such range is 0.05 eV wide. Within that stretch it comes nearest at 1.84 eV, where ε is 3.3 + 34i across c and −2.6 + 25i along c."]}, "run_times": {"this_property": ["r²SCAN single point with independent-particle optics (6 atoms, 9×9×9 k-mesh, 93 bands, k·p interpolation between the k-points): 69 s on 4 vCPUs (AMD EPYC)."]}}